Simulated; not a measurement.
{"formula": "La2Au17", "space_group": "R-3m", "property": "optical response and colour of a metal", "method": {"name": "r²SCAN", "program": "dft", "known_error": "In our tests on 21 metals, its reflectance near 633 nm missed the measured one by 4 percentage points in the median, but by 19 to 28 in copper, TiN and AuAl₂, and in an earlier test by 38 in VN."}, "notes": ["The spectrum is that of independent particles, without local fields or spin–orbit coupling. The free electrons' damping isn't calculated, but taken as 0.1 eV. The transitions between bands are smeared by 0.1 eV, and their lifetimes, which would smooth peaks and dips, are left out.", "A reflectance is a flat surface's at normal incidence, and the colour is that of its mirror reflection in daylight. They and ε are means over polarisations. The film is free-standing and has that mean ε, and the sunlight is AM1.5G. The sphere is far smaller than the wavelength, and a value for a range is a mean over photon energy.", "r²SCAN puts the filled d bands of Au too high, so any transitions from them begin too low, in a true metal by some tenths of an eV. r²SCAN misplaces the f levels of La, so the transitions from or to them are unreliable.", "The lowest plasmon is taken as the first energy at which ε₁ rises through zero with an ε₂ under 2, or under 5 if that zero is sharp. The strongest peak of energy loss can lie far higher. Over 8 eV ε₁ often grazes zero, so the plasmon can be many eV wide, and another zero could have counted. Its energy hasn't been tested against measurement."], "structure": {"cell": {"a": 9.594, "c": 14.188}, "sites": [["La", "6c", 0, 0, 0.337], ["Au", "6c", 0, 0, 0.1029], ["Au", "9d", 0.5, 0, 0.5], ["Au", "18f", 0.3024, 0, 0], ["Au", "18h", 0.1613, 0.8387, 0.4817]], "relaxed_in": "r²SCAN", "starting_structure": "a calculated one from the Alexandria database"}, "values": {"unscreened_plasma_energy_of_free_electrons_eV": 3.9, "least_unscreened_plasma_energy_over_polarisations_eV": 3.53, "polarisation_of_plasmon_and_onset": "along c", "lowest_plasmon_eV": 22.41, "interband_onset_eV": null, "reflectance_percent": {"450 nm": 48, "550 nm": 53, "633 nm": 64, "650 nm": 65}, "permittivity_at_633_nm": {"ε1": -8.5, "ε2": 12}, "interband_ε2": {"0.5 eV": 120, "0.75 eV": 76, "1 eV": 44, "1.25 eV": 27, "1.5 eV": 20, "2 eV": 11, "3 eV": 10, "5 eV": 5.5}, "plasmonic_quality_−ε1/ε2_at_633_nm": 0.71, "colour_CIELAB": {"L*": 79, "a*": 6, "b*": 8, "C*": 10}, "sunlight_absorbed_by_an_opaque_piece_percent": 34, "daylight_through_a_10_nm_film_percent": 37, "width_of_hyperbolic_range_eV": 0.0, "absorption_of_a_small_sphere_in_water_um2_per_um3": {"400 to 700 nm": 23, "700 to 1350 nm": 4.1}, "mean_interband_ε2_from_800_to_2500_nm": 51}, "ground_state": {"method": "r²SCAN", "program": "dft", "energy_above_hull_meV_per_atom": 26, "magnetic_order": "none"}, "notes_on_the_results": {"notes": ["The free electrons' plasma energy is 3.90 eV (3.5 across c and 4.6 along c). The plasmon is given for light polarised along c, where the crystal conducts best. That polarisation's ε₁ first rises through zero at 6.39 eV, but with an ε₂ of 3.0 that is too damped to count as a plasmon. With such a loss a zero counts only if its width is under a fifth of its energy, and this one's width is 1.89 eV. The lowest zero that is sharp, or has little loss, is the plasmon at 22.41 eV.", "For light polarised along c, the ε₂ of the transitions between bands is already over 1 at 0.3 eV, the lowest energy that is looked at, so no onset is given. A clear window, in which it stays under 1 just above the plasmon, is looked for only where the plasmon lies under 5 eV.", "At 633 nm, depending on the polarisation, it reflects 63% across c and 65% along c, a contrast of 2 points.", "The absorption of a small sphere of it in water has no strong, clear peak between 0.5 and 5 eV, but rises to 93 μm² per μm³ by 5 eV. The sphere's plasmon needs ε₁ near −3.5 and a small ε₂."]}, "run_times": {"this_property": ["r²SCAN single point with independent-particle optics (19 atoms, 175 k-points, 306 bands, k·p interpolation between the k-points): 15 min on 4 vCPUs (Intel Xeon)."]}}